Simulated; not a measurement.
{"step": "MoOCl4* → MoOCl3* + Cl*", "covered_by": "O*, 7 in the cell, or 6.2 a nm²", "face": "Mo(110)", "about": "Part of a network of reactions for the thermal atomic layer deposition of Mo on itself. The slab was cut from the crystal at rev-vdW-DF2's lattice (a = 3.149 Å), and is 6.7 Å thick, with its lowest 50% of atoms held. In rev-vdW-DF2's tests of this slab with Cl, CO and an adatom, a finer k-mesh than the energies' moved an energy of adsorption by up to 0.03 eV (1.5%), a wider cell (where the site was the same) by 0.02 eV (0.8%), and more held layers by 0.02 eV (0.9%), where the percentages are of those energies' mean size. ", "method": "Plane-wave PAW DFT in our DFT code. rev-vdW-DF2 made the structures and vibrations, from starts that learned potentials proposed, and r²SCAN+rVV10, optB88-vdW and RPBE are single points on those structures. optB88-vdW is close kin to rev-vdW-DF2, so their agreement shows little. RPBE has no dispersion, so it binds large fragments too weakly, to the slab and to each other. A star marks what is adsorbed. Energies are electronic, with no zero-point energy unless they say so. PET-MAD ran with D3 dispersion. The slab is Mo64, with its lowest 32 atoms held, in a cell of 1.12 nm² by 25 Å, with a dipole correction. Its k-mesh is 2×2 shifted for structures and 3×3 for energies, which are extrapolated from a Gaussian smearing of 0.2 eV. Each energy had a search for lower electronic states. rev-vdW-DF2's also tested for a magnet, and the other methods have spin only where it found one. In a bond or a structure the slab's atoms are marked (s) and the layer's (l), and z is from the slab's highest atom under the layer alone. Atoms count as bonded within 1.22 times the sum of their covalent radii plus 0.1 Å, and hollows of different stacking aren't told apart. Wavenumbers are with the slab held still, so by the reduced mass the stretch of a bond to one of its atoms is too low, by up to about half where that atom is much the lighter. The layer is held still too, so the stretch of a heavy atom's bond to one of its light atoms can be several times too low. The layer's copies are spectators, and whatever the equation names is added to them. Every structure has that same count, which stay whole on the slab but are arranged anew, and its energy is taken against the layer alone, as its own search arranged it, which needn't be the lowest way. What is added can squeeze the spectators into the rest of a small cell, which can cost more than on a wide face at this coverage. Only a metal atom that is added, bare or in a complex, may bond to spectators, and not if one of its ligands is their like. Any other bond to one counts as another species, and so as another step. Whether such a layer would form, or last at a process's temperature, isn't tested here. Each reactant and product is at its lowest found, in a cell of its own with the whole layer. But MoOCl4* was sought by landing the free molecule, so a lower form may lie behind a barrier. A path may pass through such a form, and the values still count from the given one.", "the_layer_alone_in_rev-vdW-DF2": {"copies_by_their_bonds": {"O to 3 Mo": 7}}, "search": "The learned potential PET-MAD began 18 scans and 40 guesses with the bonds half made, tried tops in 64 further arrangements of the spectators, and refined the lowest. DFT tried 1 of its lowest paths, and a lower one may exist. Moves between sites, of the spectators too, are taken to be faster than the step.", "known_errors": ["Against 15 barriers of small molecules on Ru, Rh, Ir and NiAl, derived from measurements (three are those of functionals that match molecular beams, one of them RPBE), the mean absolute error was 0.41 eV (46% of the mean size) in rev-vdW-DF2, 0.50 (55%) in r²SCAN+rVV10, 0.35 (39%) in optB88-vdW and 0.16 (18%) in RPBE. On average rev-vdW-DF2 put the 7 from the gas 0.56 eV (77%) too low, the 5 splittings on the surface 0.29 eV (31%) too low and the 3 recombinations 0.28 eV (22%) too high. In rev-vdW-DF2, 29 differences between them of over 0.2 eV (0.87 on average) were 58% off, and 86% had the right sign. So rev-vdW-DF2 missed our pass mark (0.2 eV and 25%, with differences under 50% off and 85% right in sign). RPBE met it. Trends between faces are barely tested. No measured case had a halogen, a precursor or a large ligand, or was on Mo or a silicide.", "In all 26 whole reactions that were checked against tabulated enthalpies (of metal halides, carbonyls and RuO₄), all four methods put the way from the gaseous precursor to the film too far uphill, by a mean 1.6 to 1.9 eV a molecule (47% to 57% of the mean size). Their spread doesn't show this error, and how it's shared among the steps is unknown.", "That check is of clean faces. Among spectators only two values were checked, water's binding among O on Ru and CO's barrier to burning among O on Rh (with 0.44 of a layer, against the measured 0.5), and the mean absolute error was 0.18 eV (20% of the mean size) in rev-vdW-DF2, 0.33 (37%) in r²SCAN+rVV10, 0.18 (21%) in optB88-vdW and 0.27 (30%) in RPBE. These are too few for a pass.", "A lower arrangement may exist. A fragment that is no step's reactant has seldom had such a start.", "Of 161 random states and tops on covered faces, a search twice as long from another seed found one lower by over 0.1 eV for 29 (18%), by 1.12 eV at most, and only a higher one for 25. It found one for 1 of the 2 that had none.", "In 14 random cases with no spin in the narrower cells, VASP's r²SCAN+rVV10 gave the saddles' heights over their two ends within 0.008 eV of this program's on average (1.0% of their mean size), and 0.04 eV at worst."], "outcome": "On the lowest proposed path DFT found no saddle, and its start relaxed straight to the products. The top is no stationary point: DFT relaxed it with its reacting coordinates held where PET-MAD's path was highest, and with springs on any other bond within the adsorbate that was about to part.", "top_above_the_reactants_eV": {"covered": {"r²SCAN+rVV10": 0.19, "optB88-vdW": 0.11}, "clean": {"rev-vdW-DF2": 0.0, "r²SCAN+rVV10": 0.0, "optB88-vdW": 0.0, "RPBE": 0.0}}, "top_above_the_free_molecule_eV": {"covered": {"r²SCAN+rVV10": -5.5, "optB88-vdW": -4.74, "RPBE": -2.45, "signs": "agree"}, "clean": {"rev-vdW-DF2": -6.07, "r²SCAN+rVV10": -6.8, "optB88-vdW": -5.98, "RPBE": -3.89}}, "rates": {"about": "By transition-state theory, at kT/h over the highest in free energy of the top and the two sides, with no tunnelling, diffusion or count of equivalent paths. Where two fragments meet, a constant is per site, and is to be multiplied by both coverages. The adsorbate's atoms vibrate harmonically on a rigid slab, with imaginary modes and those under 50 cm⁻¹ raised to that, which understates the entropy of what is loosely bound. They leave out the layer's own vibrations and the entropy of its arrangements. The products apart have no energy here, so no rise to them is counted.", "°C": [200, 300, 400], "forward": {"rev-vdW-DF2_zero_point_change_to_the_top_eV": 0.0, "rev-vdW-DF2_prefactor_over_the_top_at_300_°C_per_s": "1.4e+12", "log10_rate_constant_per_s": {"rev-vdW-DF2": [10.7, 10.9, 11.1], "r²SCAN+rVV10": [10.1, 10.5, 10.7], "optB88-vdW": [10.9, 11.1, 11.3], "RPBE": [10.7, 11.0, 11.1], "range": [0.8, 0.6, 0.6], "range_without_RPBE": [0.8, 0.6, 0.6]}}, "from_the_gas": {"about": "Of an ideal gas that is trapped at every collision, and then either leaves or takes this step, on 15 sites a nm². It assumes a free way to where the path begins, which may be a ready hole in the layer, so the real chance may be orders of magnitude lower.", "collisions_per_site_and_s_at_10_Pa": [5100.0, 4600.0, 4300.0], "log10_chance_per_collision_if_the_way_in_is_free": {"rev-vdW-DF2": [0.0, 0.0, 0.0], "r²SCAN+rVV10": [0.0, 0.0, 0.0], "optB88-vdW": [0.0, 0.0, 0.0], "RPBE": [0.0, 0.0, 0.0], "range": [0.0, 0.0, 0.0], "range_without_RPBE": [0.0, 0.0, 0.0]}}}, "in_rev-vdW-DF2": {"apart": {"MoOCl4*": "Mo to 4 Mo; Cl to 2 Mo; Cl to 3 Mo (×2); O to 3 Mo"}, "along_the_path": {"top": {"eV_against_the_top_on_the_structures_mesh": 0.0, "parting_Mo1–Cl2_Å": 3.04, "bonded": "Mo to 3 Mo; Cl to 3 Mo; Cl to 2 Mo (×2); O to 3 Mo"}, "after": {"eV_against_the_top_on_the_structures_mesh": -0.54, "parting_Mo1–Cl2_Å": 3.9, "bonded": "Mo to 3 Mo; Cl to 3 Mo; Cl to 2 Mo (×2); O to 3 Mo"}}, "at_the_top": {"bonds_to_the_slab_Å": {"Mo1–Mo(s)": [2.46, 2.85, 2.86], "Cl2–Mo(s)": [2.56, 2.56, 2.57], "Cl3–Mo(s)": [2.53, 2.7], "Cl5–Mo(s)": [2.55, 2.66], "O6–Mo(s)": [2.04, 2.18, 2.33]}, "own_bonds_Å": {"Mo1–Cl3": 2.48, "Mo1–Cl4": 2.32, "Mo1–Cl5": 2.48, "Mo1–O6": 1.95}, "bader_charge_e": -1.94, "bader_charges_e": {"Mo1": 1.22, "Cl2": -0.53, "Cl3": -0.52, "Cl4": -0.51, "Cl5": -0.52, "O6": -1.09}, "work_function_eV": {"the_layer_alone": 5.21, "with_it": 5.66}, "wavenumbers_cm-1": "54 60 90 120 126 139 142 159 168 197 202 241 248 251 265 360 367 624", "to_the_nearest_spectators_Å": ["O6–O(l) 2.68", "Cl5–O(l) 3.20", "Cl3–O(l) 3.27"], "structure_Å": "Mo1 0.00 0.00 2.10; Cl2 2.44 -1.80 1.91; Cl3 -1.53 -1.94 2.26; Cl4 0.71 -0.45 4.27; Cl5 1.30 2.11 2.17; O6 -1.45 1.04 1.32; Mo(s) -1.72 -0.84 -0.01; Mo(s) 0.04 1.88 -0.04; Mo(s) 1.03 -0.82 0.03; Mo(s) 3.71 -0.73 -0.06; Mo(s) 1.89 -3.33 -0.06; Mo(s) -0.92 -3.31 0.02; Mo(s) 2.72 1.86 -0.06; Mo(s) -2.75 1.86 -0.02; O(l) -4.11 0.83 1.13; O(l) 4.07 0.92 1.11; O(l) -1.15 -4.99 1.14"}}, "notes": ["On the clean face, the saddle's mode hardly changes the reacting Mo–Cl distance, so it's mainly another motion, such as a turn, a slide or an approach to the slab."], "doubts": ["The barrier to getting through the layer from the gas has no estimate here, and may be what limits this step.", "Some of these results are doubtful; see the notes after them."], "notes_on_the_results": {"doubts": ["In rev-vdW-DF2 2 of 6 starts of MoOCl4* didn't stay as they were. The lowest of those became MoOCl3* + Cl*, 0.50 eV below the given state, which may be short-lived.", "On PET-MAD 21 of 56 starts of MoOCl4* broke up, so it may split where it reaches the slab, as most of those starts put it in a ready hole in the layer. Its state is only the lowest that stayed whole.", "In rev-vdW-DF2 2 of 4 starts of MoOCl4* on the clean face didn't stay as they were. The lowest of those became MoOCl2* + 2 Cl*, 1.17 eV below the given state, which may be short-lived.", "On PET-MAD 63 of 64 starts of MoOCl4* on the clean face broke up, so it may split as it lands. Its state is only the lowest that stayed whole."]}, "run_times": ["a search for a fragment's layers with the learned potential PET-MAD (89 atoms): 1,288 s on 16 vCPUs (AMD EPYC).", "anneals by molecular dynamics, and relaxations with a learned potential, and not DFT (71 atoms): 128 s on one shared H100.", "relaxations with a learned potential, and not DFT (71 atoms): 1 s on one shared H100.", "rev-vdW-DF2 relaxation of a slab in our DFT code, 4 runs (71 atoms): 40 to 54 s each on 16 vCPUs (AMD EPYC).", "rev-vdW-DF2 single point on a slab in our DFT code, with a search for lower electronic states, 4 runs (71 to 77 atoms): 19 to 368 s each on 16 vCPUs (AMD EPYC).", "a search for a fragment's poses with the learned potential PET-MAD (70 atoms): 375 s on 16 vCPUs (AMD EPYC).", "a search for a step's saddles with the learned potential PET-MAD, 2 runs (70 to 77 atoms): 420 to 539 s each on 16 vCPUs (AMD EPYC).", "a search for a fragment's poses among spectators with the learned potential PET-MAD (77 atoms): 596 s on 16 vCPUs (AMD EPYC).", "rev-vdW-DF2 search for a saddle and its ends in our DFT code, with the learned potential PET-MAD choosing the steps (77 atoms): 588 s on 16 vCPUs (AMD EPYC).", "r²SCAN+rVV10 single point on a slab in our DFT code, with a search for lower electronic states, 2 runs (71 to 77 atoms): 199 to 205 s each on 16 vCPUs (AMD EPYC).", "optB88-vdW single point on a slab in our DFT code, with a search for lower electronic states, 2 runs (71 to 77 atoms): 46 to 55 s each on 16 vCPUs (AMD EPYC).", "RPBE single point on a slab in our DFT code, with a search for lower electronic states, 2 runs (71 to 77 atoms): 31 to 42 s each on 16 vCPUs (AMD EPYC).", "rev-vdW-DF2 force constants of an adsorbate by finite differences in our DFT code (77 atoms): 539 s on 16 vCPUs (AMD EPYC)."]}